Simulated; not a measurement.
{"formula": "Co3Rh", "space_group": "Pmm2", "property": "optical response and colour of a metal", "method": {"name": "r²SCAN", "program": "dft", "known_error": "In our tests on 21 metals, its reflectance near 633 nm missed the measured one by 4 percentage points in the median, but by 19 to 28 in copper, TiN and AuAl₂, and in an earlier test by 38 in VN."}, "notes": ["The spectrum is that of independent particles, without local fields or spin–orbit coupling. The free electrons' damping isn't calculated, but taken as 0.1 eV. The transitions between bands are smeared by 0.1 eV, and their lifetimes, which would smooth peaks and dips, are left out.", "A reflectance is a flat surface's at normal incidence, and the colour is that of its mirror reflection in daylight. They and ε are means over polarisations. The film is free-standing and has that mean ε, and the sunlight is AM1.5G. The sphere is far smaller than the wavelength, and a value for a range is a mean over photon energy.", "These are the figures of the magnetic order that is given, and can change much with that order. The plasma energy and colour can be far off if the moments are false.", "The lowest plasmon is taken as the first energy at which ε₁ rises through zero with an ε₂ under 2, or under 5 if that zero is sharp.", "The remaining notes are on the crystal's structure and ground state.", "r²SCAN puts the magnetic metals Cr, Fe and Co too low in energy beside many of their compounds, so one that has been made can seem unstable, most of all where that element is among its competing phases.", "r²SCAN can give a metal moments that are too large, or that the real one lacks, and can choose the wrong order."], "caution": "The crystal's structure or ground state is in some doubt; see the notes after the results.", "values": {"unscreened_plasma_energy_of_free_electrons_eV": 5.45, "least_unscreened_plasma_energy_over_polarisations_eV": 5.23, "polarisation_of_plasmon_and_onset": "none, as they are those of the mean ε", "lowest_plasmon_eV": null, "interband_onset_eV": null, "reflectance_percent": {"450 nm": 65, "550 nm": 66, "633 nm": 67, "650 nm": 67}, "permittivity_at_633_nm": {"ε1": -9.1, "ε2": 34}, "interband_ε2": {"0.5 eV": 81, "0.75 eV": 51, "1 eV": 38, "1.25 eV": 43, "1.5 eV": 46, "2 eV": 33, "3 eV": 17, "5 eV": 5.6}, "plasmonic_quality_−ε1/ε2_at_633_nm": 0.27, "colour_CIELAB": {"L*": 85, "a*": 0, "b*": 1, "C*": 1}, "sunlight_absorbed_by_an_opaque_piece_percent": 32, "daylight_through_a_10_nm_film_percent": 13, "width_of_hyperbolic_range_eV": 0.0, "absorption_of_a_small_sphere_in_water_um2_per_um3": {"400 to 700 nm": 10, "700 to 1350 nm": 3.3}, "mean_interband_ε2_from_800_to_2500_nm": 48}, "structure": {"cell": {"a": 2.685, "b": 4.073, "c": 4.311}, "sites": [["Co", "1a", 0, 0, 0], ["Co", "1b", 0, 0.5, 0.3636], ["Co", "1c", 0.5, 0, 0.4723], ["Rh", "1d", 0.5, 0.5, 0.8586]], "relaxed_in": "r²SCAN", "starting_structure": "a calculated one from the Alexandria database"}, "ground_state": {"method": "r²SCAN", "program": "dft", "energy_above_hull_meV_per_atom": 45, "magnetic_order": "ferromagnetic"}, "notes_on_the_results": {"notes": ["The free electrons' plasma energy is 5.45 eV (5.8 along a, 5.2 along b and 5.3 along c). The mean ε₁ first rises through zero at 1.17 eV, but with an ε₂ of 43 that is too damped to count as a plasmon. The mean ε has no plasmon up to 24 eV.", "Up to 8 eV, the mean ε₂ of the transitions between bands has a local peak of 4.5 at 7.1 eV. It is already over 1 at 0.3 eV, the lowest energy that is looked at, so no onset is given.", "The absorption of a small sphere of it in water has no strong, clear peak between 0.5 and 5 eV, but rises to 91 μm² per μm³ by 5 eV. The sphere's plasmon needs ε₁ near −3.5 and a small ε₂.", "From 1.06 eV to 1.44 eV, ε₁ is negative for one polarisation and positive for another. But to count as hyperbolic it has to be larger in size than ε₂ in both, and no such range is 0.05 eV wide. Within that stretch it comes nearest at 1.20 eV, where ε is 2.0 + 51i along a, −3.5 + 42i along b and 3.6 + 39i along c.", "The remaining notes are on the crystal's structure and ground state.", "Another structure of this formula, one built by analogy with a form of RhIr₃, in space group Pm-3m, lies 27 meV per atom below the crystal.", "The ground state leaves out spin–orbit coupling, which is strong on Rh, and can change or remove the moments, and with them the order and any gap."]}, "run_times": {"this_property": ["r²SCAN single point with independent-particle optics (4 atoms, 4,356 k-points, 2,178-point k-mesh for the optics, 75 bands, k·p interpolation between the k-points, spin-polarised): 2.0 min on 16 vCPUs (Intel Xeon)."]}}